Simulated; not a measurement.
{"formula": "ThNiSn", "space_group": "F-43m", "property": "band gap under pressure", "method": {"name": "r²SCAN, from cells of slightly less and more volume with the shape and atoms relaxed, at 0 K", "program": "dft", "known_error": "In our tests of r²SCAN on nine mostly stiff crystals without moments, the gap's dE/d ln V was on average 1.0 eV from the measured one and its dE/dP 7 meV per GPa, though a soft crystal's error per GPa can be many times that."}, "notes": ["The remaining notes are on the crystal's structure and ground state.", "The ground state's two gaps alone don't show whether spin–orbit coupling has inverted the bands.", "In an intermetallic compound, boride, carbide or silicide of a transition metal, the gap in r²SCAN can be too wide as well as too narrow.", "With spin–orbit coupling a gap in r²SCAN is usually too narrow, unless the bands are inverted, so it needn't be nearer the real one than the gap without."], "caution": "Some of these results are doubtful; see the notes after them.", "values": {"gap_slope_with_pressure_meV_per_GPa": -14.5, "gap_slope_with_log_volume_eV": 1.52, "least_direct_gap_slope_with_log_volume_eV": 1.37, "hydrostatic_bulk_modulus_GPa": 105}, "structure": {"cell": {"a": 6.561}, "sites": [["Th", "4a", 0, 0, 0], ["Ni", "4c", 0.25, 0.25, 0.25], ["Sn", "4b", 0.5, 0.5, 0.5]], "relaxed_in": "r²SCAN", "starting_structure": "a measured one from the Crystallography Open Database"}, "ground_state": {"method": "r²SCAN", "program": "dft", "energy_above_hull_meV_per_atom": 0, "band_gap_eV": 0.45, "band_gap_with_spin_orbit_eV": 0.15, "magnetic_order": "none"}, "notes_on_the_results": {"notes": ["With 2% less and more volume (steps of 0.02 in ln V), and the shape and atoms relaxed, the pressure changes by +2.20 and −2.01 GPa, which is a bulk modulus of 105 GPa.", "The r²SCAN gap changes by −32 meV when squeezed and by +29 meV when stretched, so dE/d ln V is 1.52 eV and dE/dP is −14.5 meV per GPa.", "The least direct gap changes by −28 meV when squeezed and by +26 meV when stretched, so its dE/d ln V is 1.37 eV and its dE/dP is −13.0 meV per GPa.", "Spin–orbit coupling more than halves the gap in r²SCAN, so these values, which leave it out, may be far off.", "The remaining notes are on the crystal's structure and ground state.", "Learned potentials relaxed some other structures of this formula and put them higher, and DFT didn't calculate them, so one may still be lower."]}, "run_times": {"this_property": ["r²SCAN relaxation in a fixed cell, 3 runs (3 atoms, 8×8×8 k-mesh, 1 step): 7 to 8 s each on 4 vCPUs (AMD EPYC), summing to 22 s.", "r²SCAN single point with band energies, 3 runs (3 atoms, 7×7×7 k-mesh): from 6 s (bands at 22 k-points) to 8 s (bands at 34 k-points) on 4 vCPUs (AMD EPYC), summing to 21 s.", "Together these used 2.9 vCPU-minutes."]}}